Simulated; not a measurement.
{"series": "Bi adatoms at a B step (with a triangular microfacet) of metals' close-packed faces", "what_changes": "the substrate's metal", "about": "These values are gathered from the members' own records, and the series may have further members that aren't given here. A pair of members is compared in the methods that have both. The methods disagree on it if two put it in opposite orders, each by more than any stated margin, and it's otherwise too close to tell if one is within that margin. Signs are counted likewise. A percentage is null where the mean size is within the margin. Agreement between methods doesn't show that they're right.", "quantities": [{"quantity": "barrier for hopping along the step's foot, in eV", "methods_and_checks": ["Plane-wave PAW in the DFT code. Sites and paths were searched on a learned potential that was corrected to each member's first method, and were converged in every semilocal one, while any hybrid's values are single points. The steps lie only four to six rows apart, and wider terraces weren't tried. That, the slab's thinness and its k-mesh can each move a small value by a large part of itself. A barrier for hopping is the highest saddle on the lowest route that was found from the adatom's lowest site to a copy of it, less that site's energy. Against 5 measured barriers along steps, r²SCAN+rVV10's median error is 35% (0.27 eV), and against 10 measured Ehrlich–Schwoebel barriers it is 0.15 eV (120% of their mean size), with 0.68 eV the worst. PBEsol's are 39% and 136%, and RPBE's 30% and 98%. Always guessing the median measured value would err by 18% and 0.05 eV (44%), so both miss our marks. It was noticed afterwards that one measured descent probably counts from a trap at the step's brink. Counted so, r²SCAN+rVV10's median error falls to 0.10 eV (85%), which still misses. Real steps have kinks, at which descent can be easier."], "members": [{"member": "Mg(0001)", "r²SCAN+rVV10": 0.463, "PBEsol": 0.416, "RPBE": 0.393}, {"member": "Al(111)", "r²SCAN+rVV10": 0.525, "PBEsol": 0.565, "RPBE": 0.495}, {"member": "Ti(0001)", "note": "Its own record lists a doubt.", "PBEsol": 0.088, "r²SCAN+rVV10": 0.067, "RPBE": 0.144}, {"member": "Co(0001)", "note": "Its own record lists a doubt.", "RPBE": 0.271, "r²SCAN+rVV10": 0.268}, {"member": "fcc Co(111)", "note": "Its own record lists a doubt.", "RPBE": 0.299, "r²SCAN+rVV10": 0.279}, {"member": "Ni(111)", "RPBE": 0.355, "r²SCAN+rVV10": 0.405}, {"member": "Cu(111)", "r²SCAN+rVV10": 0.318, "PBEsol": 0.311, "RPBE": 0.285}, {"member": "Zn(0001)", "note": "Its own record lists a doubt, and the adatom is only metastable on the surface.", "r²SCAN+rVV10": 0.322, "PBEsol": 0.324, "RPBE": 0.336}, {"member": "Zr(0001)", "note": "Its own record lists a doubt.", "PBEsol": 0.268, "r²SCAN+rVV10": 0.353, "RPBE": 0.248}, {"member": "Ru(0001)", "note": "Its own record lists a doubt.", "PBEsol": 0.472, "r²SCAN+rVV10": 0.459, "RPBE": 0.399}, {"member": "Rh(111)", "note": "Its own record lists a doubt.", "PBEsol": 0.582, "r²SCAN+rVV10": 0.561, "RPBE": 0.492}, {"member": "Pd(111)", "note": "Its own record lists a doubt.", "PBEsol": 0.571, "r²SCAN+rVV10": 0.582, "RPBE": 0.484}, {"member": "Ag(111)", "r²SCAN+rVV10": 0.386, "PBEsol": 0.395, "RPBE": 0.327}, {"member": "Hf(0001)", "note": "Its own record lists a doubt.", "PBEsol": 0.275, "r²SCAN+rVV10": 0.386, "RPBE": 0.25}, {"member": "Re(0001)", "r²SCAN+rVV10": 0.463, "PBEsol": 0.453, "RPBE": 0.406}, {"member": "Os(0001)", "r²SCAN+rVV10": 0.537, "PBEsol": 0.547, "RPBE": 0.464}, {"member": "Ir(111)", "note": "Its own record lists a doubt.", "r²SCAN+rVV10": 0.622, "PBEsol": 0.63, "RPBE": 0.533}, {"member": "Pt(111)", "note": "Its own record lists a doubt.", "PBEsol": 0.595, "r²SCAN+rVV10": 0.593, "RPBE": 0.493}, {"member": "Au(111)", "r²SCAN+rVV10": 0.454, "PBEsol": 0.461, "RPBE": 0.352}], "agreement": {"margin": 0.02, "RPBE against r²SCAN+rVV10": {"on_each_member's_sign": {"agree": 19, "disagree": 0}, "on_each_pair's_order": {"agree": 137, "disagree": 8, "too_close_to_tell": 26}, "mean_difference": -0.0535, "mean_absolute_difference_as_percent_of_the_mean_size": 15.5, "mean_absolute_difference_in_changes_between_members_as_percent_of_their_mean_size": 37.5}, "PBEsol against r²SCAN+rVV10": {"on_each_member's_sign": {"agree": 16, "disagree": 0}, "on_each_pair's_order": {"agree": 101, "disagree": 4, "too_close_to_tell": 15}, "mean_difference": -0.00863, "mean_absolute_difference_as_percent_of_the_mean_size": 5.7, "mean_absolute_difference_in_changes_between_members_as_percent_of_their_mean_size": 26.3}}}, {"quantity": "Ehrlich–Schwoebel barrier, by a hop, in eV", "methods_and_checks": ["Plane-wave PAW in the DFT code. Sites and paths were searched on a learned potential that was corrected to each member's first method, and were converged in every semilocal one, while any hybrid's values are single points. The steps lie only four to six rows apart, and wider terraces weren't tried. That, the slab's thinness and its k-mesh can each move a small value by a large part of itself. An Ehrlich–Schwoebel barrier is the descent's saddle less that of the terrace's hop. Against 5 measured barriers along steps, r²SCAN+rVV10's median error is 35% (0.27 eV), and against 10 measured Ehrlich–Schwoebel barriers it is 0.15 eV (120% of their mean size), with 0.68 eV the worst. PBEsol's are 39% and 136%, and RPBE's 30% and 98%. Always guessing the median measured value would err by 18% and 0.05 eV (44%), so both miss our marks. It was noticed afterwards that one measured descent probably counts from a trap at the step's brink. Counted so, r²SCAN+rVV10's median error falls to 0.10 eV (85%), which still misses. Real steps have kinks, at which descent can be easier."], "members": [{"member": "Mg(0001)", "r²SCAN+rVV10": 0.521, "PBEsol": 0.546, "RPBE": 0.438}, {"member": "Al(111)", "r²SCAN+rVV10": 0.086, "PBEsol": 0.101, "RPBE": -0.005}, {"member": "Ti(0001)", "note": "Its own record lists a doubt.", "PBEsol": 0.933, "r²SCAN+rVV10": 0.695, "RPBE": 0.707}, {"member": "Co(0001)", "note": "Its own record lists a doubt.", "RPBE": 0.582, "r²SCAN+rVV10": 0.632}, {"member": "fcc Co(111)", "note": "Its own record lists a doubt.", "RPBE": 0.521, "r²SCAN+rVV10": 0.738}, {"member": "Ni(111)", "RPBE": 0.541, "r²SCAN+rVV10": 0.598}, {"member": "Cu(111)", "r²SCAN+rVV10": 0.591, "PBEsol": 0.591, "RPBE": 0.49}, {"member": "Zn(0001)", "note": "Its own record lists a doubt, and the adatom is only metastable on the surface.", "r²SCAN+rVV10": -0.111, "PBEsol": 0.02, "RPBE": -0.049}, {"member": "Zr(0001)", "note": "Its own record lists a doubt.", "PBEsol": 0.874, "r²SCAN+rVV10": 0.803, "RPBE": 0.714}, {"member": "Ru(0001)", "note": "Its own record lists a doubt.", "PBEsol": 0.595, "r²SCAN+rVV10": 0.578, "RPBE": 0.492}, {"member": "Rh(111)", "note": "Its own record lists a doubt.", "PBEsol": 0.599, "r²SCAN+rVV10": 0.611, "RPBE": 0.507}, {"member": "Pd(111)", "note": "Its own record lists a doubt.", "PBEsol": 0.805, "r²SCAN+rVV10": 0.841, "RPBE": 0.71}, {"member": "Ag(111)", "r²SCAN+rVV10": 0.617, "PBEsol": 0.625, "RPBE": 0.52}, {"member": "Hf(0001)", "note": "Its own record lists a doubt.", "PBEsol": 0.663, "r²SCAN+rVV10": 0.63, "RPBE": 0.534}, {"member": "Re(0001)", "r²SCAN+rVV10": 0.352, "PBEsol": 0.414, "RPBE": 0.286}, {"member": "Os(0001)", "r²SCAN+rVV10": 0.271, "PBEsol": 0.293, "RPBE": 0.222}, {"member": "Ir(111)", "note": "Its own record lists a doubt.", "r²SCAN+rVV10": 0.191, "PBEsol": 0.186, "RPBE": 0.129}, {"member": "Pt(111)", "note": "Its own record lists a doubt.", "PBEsol": 0.377, "r²SCAN+rVV10": 0.401, "RPBE": 0.348}, {"member": "Au(111)", "r²SCAN+rVV10": 0.385, "PBEsol": 0.398, "RPBE": 0.337}], "agreement": {"margin": 0.02, "RPBE against r²SCAN+rVV10": {"on_each_member's_sign": {"agree": 18, "disagree": 0, "too_close_to_tell": 1}, "on_each_pair's_order": {"agree": 148, "disagree": 2, "too_close_to_tell": 21}, "mean_difference": -0.074, "mean_absolute_difference_as_percent_of_the_mean_size": 16.1, "mean_absolute_difference_in_changes_between_members_as_percent_of_their_mean_size": 20.7}, "PBEsol against r²SCAN+rVV10": {"on_each_member's_sign": {"agree": 15, "disagree": 0, "too_close_to_tell": 1}, "on_each_pair's_order": {"agree": 108, "disagree": 4, "too_close_to_tell": 8}, "mean_difference": 0.0349, "mean_absolute_difference_as_percent_of_the_mean_size": 9.3, "mean_absolute_difference_in_changes_between_members_as_percent_of_their_mean_size": 22.2}}}, {"quantity": "Ehrlich–Schwoebel barrier, by exchange, in eV", "methods_and_checks": ["Plane-wave PAW in the DFT code. Sites and paths were searched on a learned potential that was corrected to each member's first method, and were converged in every semilocal one, while any hybrid's values are single points. The steps lie only four to six rows apart, and wider terraces weren't tried. That, the slab's thinness and its k-mesh can each move a small value by a large part of itself. An Ehrlich–Schwoebel barrier is the descent's saddle less that of the terrace's hop. Against 5 measured barriers along steps, r²SCAN+rVV10's median error is 35% (0.27 eV), and against 10 measured Ehrlich–Schwoebel barriers it is 0.15 eV (120% of their mean size), with 0.68 eV the worst. PBEsol's are 39% and 136%, and RPBE's 30% and 98%. Always guessing the median measured value would err by 18% and 0.05 eV (44%), so both miss our marks. It was noticed afterwards that one measured descent probably counts from a trap at the step's brink. Counted so, r²SCAN+rVV10's median error falls to 0.10 eV (85%), which still misses. Real steps have kinks, at which descent can be easier."], "members": [{"member": "Mg(0001)", "r²SCAN+rVV10": -0.166, "PBEsol": -0.213, "RPBE": -0.069}, {"member": "Ti(0001)", "note": "Its own record lists a doubt.", "PBEsol": 0.028, "r²SCAN+rVV10": -0.034, "RPBE": 0.039}, {"member": "Co(0001)", "note": "Its own record lists a doubt.", "RPBE": 0.293, "r²SCAN+rVV10": 0.037}, {"member": "fcc Co(111)", "note": "Its own record lists a doubt.", "RPBE": 0.205, "r²SCAN+rVV10": 0.24}, {"member": "Ni(111)", "RPBE": 0.188, "r²SCAN+rVV10": 0.268}, {"member": "Cu(111)", "r²SCAN+rVV10": 0.004, "PBEsol": 0.0, "RPBE": -0.024}, {"member": "Zr(0001)", "note": "Its own record lists a doubt.", "PBEsol": 0.082, "r²SCAN+rVV10": 0.099, "RPBE": 0.098}, {"member": "Ru(0001)", "note": "Its own record lists a doubt.", "PBEsol": 1.053, "r²SCAN+rVV10": 0.886, "RPBE": 0.949}, {"member": "Rh(111)", "note": "Its own record lists a doubt.", "PBEsol": 0.582, "r²SCAN+rVV10": 0.483, "RPBE": 0.516}, {"member": "Pd(111)", "note": "Its own record lists a doubt.", "PBEsol": 0.131, "r²SCAN+rVV10": 0.109, "RPBE": 0.082}, {"member": "Ag(111)", "r²SCAN+rVV10": -0.023, "PBEsol": -0.038, "RPBE": -0.07}, {"member": "Hf(0001)", "note": "Its own record lists a doubt.", "PBEsol": 0.154, "r²SCAN+rVV10": 0.17, "RPBE": 0.177}, {"member": "Pt(111)", "note": "Its own record lists a doubt.", "PBEsol": 0.553, "r²SCAN+rVV10": 0.487, "RPBE": 0.49}, {"member": "Au(111)", "r²SCAN+rVV10": -0.081, "PBEsol": -0.076, "RPBE": -0.053}], "agreement": {"margin": 0.02, "RPBE against r²SCAN+rVV10": {"on_each_member's_sign": {"agree": 12, "disagree": 1, "too_close_to_tell": 1}, "on_each_pair's_order": {"agree": 77, "disagree": 6, "too_close_to_tell": 8}, "mean_difference": 0.0244, "mean_absolute_difference_as_percent_of_the_mean_size": 25.2, "mean_absolute_difference_in_changes_between_members_as_percent_of_their_mean_size": 28.2}, "PBEsol against r²SCAN+rVV10": {"on_each_member's_sign": {"agree": 9, "disagree": 1, "too_close_to_tell": 1}, "on_each_pair's_order": {"agree": 51, "disagree": 1, "too_close_to_tell": 3}, "mean_difference": 0.0293, "mean_absolute_difference_as_percent_of_the_mean_size": 20.5, "mean_absolute_difference_in_changes_between_members_as_percent_of_their_mean_size": 20.5}}}, {"quantity": "energy at the step's foot, from the terrace, in eV", "methods_and_checks": ["Plane-wave PAW in the DFT code. Sites and paths were searched on a learned potential that was corrected to each member's first method, and were converged in every semilocal one, while any hybrid's values are single points. The steps lie only four to six rows apart, and wider terraces weren't tried. That, the slab's thinness and its k-mesh can each move a small value by a large part of itself. It is negative where the step's foot binds the adatom more strongly than the terrace does. It wasn't checked against measurements."], "members": [{"member": "Mg(0001)", "r²SCAN+rVV10": -0.784, "PBEsol": -0.73, "RPBE": -0.624}, {"member": "Al(111)", "r²SCAN+rVV10": -0.389, "PBEsol": -0.415, "RPBE": -0.301}, {"member": "Ti(0001)", "note": "Its own record lists a doubt.", "PBEsol": -0.446, "r²SCAN+rVV10": -0.534, "RPBE": -0.378}, {"member": "Co(0001)", "note": "Its own record lists a doubt.", "RPBE": -0.388, "r²SCAN+rVV10": -0.562}, {"member": "fcc Co(111)", "note": "Its own record lists a doubt.", "RPBE": -0.454, "r²SCAN+rVV10": -0.427}, {"member": "Ni(111)", "RPBE": -0.576, "r²SCAN+rVV10": -0.8}, {"member": "Cu(111)", "r²SCAN+rVV10": -0.689, "PBEsol": -0.687, "RPBE": -0.526}, {"member": "Zn(0001)", "note": "Its own record lists a doubt, and the adatom is only metastable on the surface.", "r²SCAN+rVV10": -0.81, "PBEsol": -0.762, "RPBE": -0.599}, {"member": "Zr(0001)", "note": "Its own record lists a doubt.", "PBEsol": -0.642, "r²SCAN+rVV10": -0.726, "RPBE": -0.519}, {"member": "Ru(0001)", "note": "Its own record lists a doubt.", "PBEsol": -0.606, "r²SCAN+rVV10": -0.554, "RPBE": -0.43}, {"member": "Rh(111)", "note": "Its own record lists a doubt.", "PBEsol": -0.717, "r²SCAN+rVV10": -0.684, "RPBE": -0.519}, {"member": "Pd(111)", "note": "Its own record lists a doubt.", "PBEsol": -0.875, "r²SCAN+rVV10": -0.868, "RPBE": -0.698}, {"member": "Ag(111)", "r²SCAN+rVV10": -0.613, "PBEsol": -0.629, "RPBE": -0.466}, {"member": "Hf(0001)", "note": "Its own record lists a doubt.", "PBEsol": -0.607, "r²SCAN+rVV10": -0.627, "RPBE": -0.445}, {"member": "Re(0001)", "r²SCAN+rVV10": -0.549, "PBEsol": -0.587, "RPBE": -0.403}, {"member": "Os(0001)", "r²SCAN+rVV10": -0.478, "PBEsol": -0.545, "RPBE": -0.36}, {"member": "Ir(111)", "note": "Its own record lists a doubt.", "r²SCAN+rVV10": -0.628, "PBEsol": -0.678, "RPBE": -0.457}, {"member": "Pt(111)", "note": "Its own record lists a doubt.", "PBEsol": -0.529, "r²SCAN+rVV10": -0.505, "RPBE": -0.324}, {"member": "Au(111)", "r²SCAN+rVV10": -0.548, "PBEsol": -0.583, "RPBE": -0.369}], "agreement": {"margin": 0.02, "RPBE against r²SCAN+rVV10": {"on_each_member's_sign": {"agree": 19, "disagree": 0}, "on_each_pair's_order": {"agree": 138, "disagree": 9, "too_close_to_tell": 24}, "mean_difference": 0.155, "mean_absolute_difference_as_percent_of_the_mean_size": 25.4, "mean_absolute_difference_in_changes_between_members_as_percent_of_their_mean_size": 34.2}, "PBEsol against r²SCAN+rVV10": {"on_each_member's_sign": {"agree": 16, "disagree": 0}, "on_each_pair's_order": {"agree": 99, "disagree": 5, "too_close_to_tell": 16}, "mean_difference": -0.00325, "mean_absolute_difference_as_percent_of_the_mean_size": 6.4, "mean_absolute_difference_in_changes_between_members_as_percent_of_their_mean_size": 36.5}}}, {"quantity": "adsorption energy at the step's foot, in eV", "methods_and_checks": ["Plane-wave PAW in the DFT code. Sites and paths were searched on a learned potential that was corrected to each member's first method, and were converged in every semilocal one, while any hybrid's values are single points. The steps lie only four to six rows apart, and wider terraces weren't tried. That, the slab's thinness and its k-mesh can each move a small value by a large part of itself. An adsorption energy is from the clean slab and the free atom, and is negative where the atom binds. Against 26 measured adsorption energies of metal atoms, nearly all on metals, r²SCAN+rVV10's median error is 26% (0.53 eV; always guessing the measured median gives 15%), and it binds too strongly in 21. That misses our mark of 10%."], "members": [{"member": "Mg(0001)", "r²SCAN+rVV10": -3.52, "PBEsol": -3.811, "RPBE": -3.028}, {"member": "Al(111)", "r²SCAN+rVV10": -3.186, "PBEsol": -3.561, "RPBE": -2.722}, {"member": "Ti(0001)", "note": "Its own record lists a doubt.", "PBEsol": -4.945, "r²SCAN+rVV10": -4.616, "RPBE": -4.004}, {"member": "Co(0001)", "note": "Its own record lists a doubt.", "RPBE": -3.413, "r²SCAN+rVV10": -4.135}, {"member": "fcc Co(111)", "note": "Its own record lists a doubt.", "RPBE": -3.429, "r²SCAN+rVV10": -4.154}, {"member": "Ni(111)", "RPBE": -3.659, "r²SCAN+rVV10": -4.351}, {"member": "Cu(111)", "r²SCAN+rVV10": -3.764, "PBEsol": -4.051, "RPBE": -2.966}, {"member": "Zn(0001)", "note": "Its own record lists a doubt, and the adatom is only metastable on the surface.", "r²SCAN+rVV10": -2.76, "PBEsol": -3.072, "RPBE": -2.173}, {"member": "Zr(0001)", "note": "Its own record lists a doubt.", "PBEsol": -5.013, "r²SCAN+rVV10": -4.866, "RPBE": -4.123}, {"member": "Ru(0001)", "note": "Its own record lists a doubt.", "PBEsol": -5.174, "r²SCAN+rVV10": -4.852, "RPBE": -4.029}, {"member": "Rh(111)", "note": "Its own record lists a doubt.", "PBEsol": -5.356, "r²SCAN+rVV10": -5.048, "RPBE": -4.155}, {"member": "Pd(111)", "note": "Its own record lists a doubt.", "PBEsol": -5.423, "r²SCAN+rVV10": -4.976, "RPBE": -4.145}, {"member": "Ag(111)", "r²SCAN+rVV10": -3.23, "PBEsol": -3.561, "RPBE": -2.476}, {"member": "Hf(0001)", "note": "Its own record lists a doubt.", "PBEsol": -4.882, "r²SCAN+rVV10": -4.78, "RPBE": -4.003}, {"member": "Re(0001)", "r²SCAN+rVV10": -4.534, "PBEsol": -4.844, "RPBE": -3.762}, {"member": "Os(0001)", "r²SCAN+rVV10": -4.769, "PBEsol": -5.087, "RPBE": -3.959}, {"member": "Ir(111)", "note": "Its own record lists a doubt.", "r²SCAN+rVV10": -5.033, "PBEsol": -5.319, "RPBE": -4.138}, {"member": "Pt(111)", "note": "Its own record lists a doubt.", "PBEsol": -5.28, "r²SCAN+rVV10": -5.015, "RPBE": -4.088}, {"member": "Au(111)", "r²SCAN+rVV10": -3.466, "PBEsol": -3.881, "RPBE": -2.672}], "agreement": {"margin": 0.02, "all methods": {"on_each_member's_sign": {"agree": 19, "disagree": 0}, "on_each_pair's_order": {"agree": 154, "disagree": 13, "too_close_to_tell": 4}}, "RPBE against r²SCAN+rVV10": {"on_each_member's_sign": {"agree": 19, "disagree": 0}, "on_each_pair's_order": {"agree": 156, "disagree": 6, "too_close_to_tell": 9}, "mean_difference": 0.743, "mean_absolute_difference_as_percent_of_the_mean_size": 17.4, "mean_absolute_difference_in_changes_between_members_as_percent_of_their_mean_size": 17.1}, "PBEsol against r²SCAN+rVV10": {"on_each_member's_sign": {"agree": 16, "disagree": 0}, "on_each_pair's_order": {"agree": 109, "disagree": 6, "too_close_to_tell": 5}, "mean_difference": -0.303, "mean_absolute_difference_as_percent_of_the_mean_size": 7.1, "mean_absolute_difference_in_changes_between_members_as_percent_of_their_mean_size": 10.0}}}]}